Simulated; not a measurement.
{"formula": "Sr3Pt4Al4", "space_group": "I-43m", "property": "relaxed structure and formation energy", "method": {"name": "r²SCAN", "program": "our DFT code", "known_error": "On alloys and other crystals with few anions or none in our tests, it missed measured formation enthalpies by 0.05 eV per atom and volumes by 1.5% on average. Its competing phases and elements may have used any of our builds. Put on one zero, their energies agreed within 0.13 meV per atom in nine of ten, but about one magnetic run in fifty ended in another state."}, "notes": ["A learned potential took the relaxation's first steps, and DFT finished it. No distortion of lower symmetry was looked for, except any that an order of spins or orbitals brings, so the crystal may be unstable against one.", "The values with spin–orbit coupling rest on a further run, with no atom moved. All the others leave it out. In our tests on six compounds, our DFT code and VASP differed by 0.01 eV per atom on average in the coupling's effect on the formation energy.", "The hull is built from a list of measured and predicted phases of these elements, in the same method. Most of those were relaxed by a learned potential and then loosely by DFT, which in a few left the potential's cell as it was.", "In our tests the cohesive energies of 22 transition metals missed by 0.4 eV per atom on average, and a compound carries its elements' errors in proportion.", "The states at the Fermi level are averaged over about 0.1 eV.", "The formation energy is relative to fcc Sr (ferromagnetic in r²SCAN, unlike the real metal; the moments lower that metal by about 8 meV per Sr atom), fcc Pt and fcc Al."], "values": {"formation_energy_eV_per_atom": -0.983, "energy_above_hull_meV_per_atom": 21, "cohesive_energy_eV_per_atom": 4.84, "band_gap_eV": 0.0, "states_at_fermi_level_per_eV_per_atom": 0.46, "unenhanced_sommerfeld_coefficient_mJ_per_K2_per_mol_of_atoms": 1.09, "density_g_per_cm3": 7.89, "volume_Å3_per_atom": 22.02, "magnetic_order": "none", "formation_energy_with_spin_orbit_eV_per_atom": -0.959, "band_gap_with_spin_orbit_eV": 0.0, "states_at_fermi_level_with_spin_orbit_per_eV_per_atom": 0.44, "dimensions_of_bonding": 3, "is_polar": false, "nearest_neighbours_Å": {"Pt–Al": 2.5, "Sr–Pt": 3.22}, "neighbours": {"Sr": "8 Pt (4 at 3.22 and 4 at 3.76 Å), 4 Al at 3.25 Å and 4 Sr at 3.93 Å", "Pt": "4 Al (1 at 2.50 and 3 at 2.57 Å) and 6 Sr (3 at 3.22 and 3 at 3.76 Å)", "Al": "4 Pt (1 at 2.50 and 3 at 2.57 Å), 3 Al at 2.83 Å and 3 Sr at 3.25 Å"}, "lowest_mixture_of_other_formulas": [{"formula": "SrPtAl", "space_group": "P4/nmm", "share_of_atoms": 0.545, "formation_energy_eV_per_atom": -0.947, "structure_is_from": "Alexandria"}, {"formula": "SrPt2Al2", "space_group": "I4/mmm", "share_of_atoms": 0.455, "formation_energy_eV_per_atom": -1.071, "structure_is_from": "OQMD"}], "energy_above_that_mixture_meV_per_atom": 21}, "structure": {"cell": {"a": 7.854}, "sites": [["Sr", "6b", 0, 0.5, 0.5], ["Pt", "8c", 0.1884, 0.1884, 0.1884], ["Al", "8c", 0.3724, 0.3724, 0.3724]], "relaxed_in": "r²SCAN", "before_relaxation": {"source": "a calculated one from the Alexandria database", "space_group": "I-43m", "cell": {"a": 7.902}, "sites": [["Sr", "6b", 0, 0.5, 0.5], ["Pt", "8c", 0.1873, 0.1873, 0.1873], ["Al", "8c", 0.3713, 0.3713, 0.3713]]}}, "notes_on_the_results": {"notes": ["Another structure of this formula, one built by analogy with a form of Ba₃Pt₄Al₄, in space group Cmcm, lies 1 meV per atom above the crystal, which counts as a tie, and its volume is about 2% larger.", "No lower state came from starting with parallel spins."]}, "run_times": {"relaxation_and_ground_state": ["The learned potential PET-MAD, first guess at the structure, which DFT may not use (11 atoms): 10 s on 4 vCPUs (Intel Xeon).", "Our DFT code, r²SCAN single point, 5 runs (11 atoms): from 8 s (5×5×5 k-mesh, light settings) to 19 s (8×8×8 k-mesh) on 4 vCPUs (AMD EPYC), summing to 67 s.", "Our DFT code, r²SCAN relaxation (11 atoms, 6×6×6 k-mesh, 5 steps): 18 s on 4 vCPUs (AMD EPYC).", "Our DFT code, r²SCAN single point with band energies (11 atoms, 6×6×6 k-mesh, bands at 50 k-points): 25 s on 4 vCPUs (AMD EPYC).", "Our DFT code, r²SCAN single point with density of states (11 atoms, 5×5×5 k-mesh, 10×10×10 k-mesh for the density of states): 18 s on 4 vCPUs (AMD EPYC).", "Our DFT code, r²SCAN+SOC single point with density of states (11 atoms, 5×5×5 k-mesh, 10×10×10 k-mesh for the density of states): 17 s on 16 vCPUs (AMD EPYC).", "Together these used 14 vCPU-minutes."]}}